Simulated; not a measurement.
{"formula": "CaRu2Zn2B", "space_group": "P4/mmm", "property": "magnetic ground state among collinear orders", "method": {"name": "r²SCAN", "program": "dft", "known_error": "On metals with no moment on V to Ni or in an f shell in our tests, it told rightly whether a magnet has a net moment or is an antiferromagnet in 4 of 7, gave moments to 7 of 18 that have no magnetic order, and made weak magnets' moments several times too large. Its competing phases and elements may have used any of our builds. Put on one zero, their energies agreed within 0.13 meV per atom in nine of ten, but about one magnetic run in fifty ended in another state."}, "notes": ["The moments are spins alone, and a site's is that within a sphere whose radius is about 0.4 of its atom's shortest bond."], "caution": "Some of these results are doubtful; see the notes after them.", "structure": {"cell": {"a": 4.189, "c": 5.397}, "sites": [["Ca", "1a", 0, 0, 0], ["Ru", "2e", 0, 0.5, 0.5], ["Zn", "2h", 0.5, 0.5, 0.2337], ["B", "1b", 0, 0, 0.5]], "relaxed_in": "r²SCAN", "starting_structure": "a calculated one from the Alexandria database"}, "values": {"magnetic_order": "ferromagnetic", "kind_of_order_is_decided_in_this_method": false, "net_moment_μB_per_formula_unit": 0.38, "magnetisation_T": 0.047, "site_moments_μB": {"Ru": 0.17}, "spin_polarisation_at_fermi_level_percent": -19, "list_of_orders": [{"order": "parallel spins", "energy_meV_per_magnetic_atom": 0}, {"order": "no moments", "energy_meV_per_magnetic_atom": 0.6}]}, "ground_state": {"method": "r²SCAN", "program": "dft", "energy_above_hull_meV_per_atom": 26}, "notes_on_the_results": {"notes": ["By their coarse meshes of k-points, the list's energies can be several meV off.", "The polarisation is averaged over about 0.1 eV, and is negative since it favours the minority spin.", "The magnetic order is undecided, since the lowest states are too close to rank with confidence. One of them has no moments, and the values are for another. DFT often gives a metal weak moments that the real one lacks, so this one's may not be real.", "This is the lowest state found from seven collinear starts. The list's distances and energies, per Ru, are from rougher runs with fewer k-points, on the structure relaxed from parallel spins. With the full k-points, and relaxed only where that promised a gain, the best other state lies 1.1 meV per Ru higher."]}}